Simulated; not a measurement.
{"formula": "Li2In2GeSe6", "space_group": "Cc", "property": "relaxed structure and ground state", "method": {"name": "AM05", "program": "VASP 6.6.1", "in_general": "The crystal is relaxed with density functional theory in VASP, a plane-wave PAW code, using AM05, a GGA functional, with spin. DFT starts from a learned potential's guess (PET-MAD or PET-OMat) where that lies near the starting structure, and from the starting structure too where the guess goes far. A few collinear magnetic orders are tried wherever a moment survives, and the relaxation keeps the starting symmetry unless such an order lowers it. All this is at 0 K, for perfectly ordered crystals, without zero-point energy, spin–orbit coupling, a Hubbard U or long-range dispersion forces. VASP gives the energies, forces and stresses, and our own optimiser moves the atoms and the cell, with the stress corrected for the finite cutoff."}, "structure": {"cell": {"a": 12.793, "b": 7.553, "c": 12.731, "beta": 109.83}, "sites": [["Li", "4a", 0, 0.1013, 0], ["Li", "4a", 0.2106, 0.2939, 0.6672], ["In", "4a", 0.0219, 0.4107, 0.3132], ["In", "4a", 0.3465, 0.0699, 0.0093], ["Ge", "4a", 0.2747, 0.2308, 0.2513], ["Se", "4a", 0.017, 0.2562, 0.4944], ["Se", "4a", 0.1975, 0.2587, 0.057], ["Se", "4a", 0.2038, 0.9759, 0.3066], ["Se", "4a", 0.2284, 0.4832, 0.3348], ["Se", "4a", 0.3973, 0.2242, 0.6231], ["Se", "4a", 0.4689, 0.2479, 0.3045]], "relaxed_in": "AM05", "starting_structure": "a measured one from the Crystallography Open Database", "before_relaxation": {"space_group": "Cc", "cell": {"a": 12.723, "b": 7.453, "c": 12.67, "beta": 109.83}, "sites": [["Li", "4a", 0, 0.099, 0], ["Li", "4a", 0.2073, 0.306, 0.6514], ["In", "4a", 0.0189, 0.4084, 0.3067], ["In", "4a", 0.3421, 0.0711, 0.0029], ["Ge", "4a", 0.2721, 0.2323, 0.2472], ["Se", "4a", 0.0131, 0.2558, 0.4877], ["Se", "4a", 0.1963, 0.264, 0.0536], ["Se", "4a", 0.1995, 0.9772, 0.3009], ["Se", "4a", 0.2247, 0.4853, 0.3295], ["Se", "4a", 0.3947, 0.2253, 0.6164], ["Se", "4a", 0.4654, 0.248, 0.299]]}}, "values": {"volume_Å3_per_atom": 26.3, "density_g_per_cm3": 4.53, "formation_energy_eV_per_atom": -0.679, "band_gap_eV": 1.22, "least_direct_gap_eV": 1.22, "magnetic_order": "none"}, "measured": ["Measured at an unlisted temperature: a = 12.723 Å, b = 7.453 Å, c = 12.670 Å and β = 109.83° (Yin et al., Inorganic Chemistry, 2012; COD 4329226). The relaxed volume is 2.4% larger. In the measured cell, the relaxed fractional coordinates put every atom within 0.16 Å of its measured place."], "notes_on_the_results": {"notes": ["Relaxed Li₂In₂GeSe₆: space group Cc, 22 atoms in the primitive cell, 26.30 Å³ per atom, 4.53 g/cm³", "Neighbours: Li1 and Li2 have 4 Se at 2.64 to 2.72 Å [LiSe₄, with angles of 84 to 124°]. In1 and In2 have 4 Se at 2.61 to 2.63 Å [InSe₄, with angles of 89 to 117°]. Ge has 4 Se (2 at 2.34 and 2 at 2.35 Å) [GeSe₄ tetrahedron, angles 103 to 116°]. Se1 and Se5 have 2 In at 2.61 Å and 2 Li at 2.68 to 2.71 Å. Se2, Se3, Se4 and Se6 have 1 Ge at 2.34 to 2.35 Å, 1 In at 2.61 to 2.63 Å and 1 Li at 2.64 to 2.72 Å. The shortest In–Ge distance is 3.71 Å, Li–Ge 3.71 Å and In–In 3.88 Å.", "DFT ends in this structure both from the starting structure and from a learned potential's guess.", "Formation energy: −0.679 eV per atom, from bcc Li (space group Im-3m), tetragonal In (space group I4/mmm), Ge (space group Fd-3m) and trigonal Se (space group P3_121).", "Magnetism: no moments survive from a start with parallel spins.", "Band gap (AM05): 1.22 eV, direct, at Γ."]}, "run_times": {"this_calculation": ["The learned potential PET-MAD, first guess at the structure, which DFT may not use (22 atoms): 12 s on 4 vCPUs (AMD EPYC).", "VASP, AM05 single point, 3 runs (22 atoms): from 91 s (15 k-points, spin-polarised, light settings) to 1.9 min (32 k-points) on 32 vCPUs (AMD EPYC), summing to 5.0 min.", "The learned potential PET-OMat, finite-difference Hessian to precondition DFT's relaxation, 2 runs (22 atoms): 14 to 16 s each on 4 vCPUs (AMD EPYC).", "VASP, AM05 relaxation, 2 runs (22 atoms, 4 steps): 3.4 min (9 k-points) and 4.2 min (15 k-points) on 32 vCPUs (AMD EPYC).", "VASP, AM05 single point with band energies (22 atoms, 18 k-points, bands at 65 k-points): 9.9 min on 32 vCPUs (AMD EPYC).", "Together these used 12 vCPU-hours."]}}